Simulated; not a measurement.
{"fragment": "H", "formula": "H", "covered_by": "AlCl*, 6 in the cell, or 5.9 a nm²", "face": "RhAl(110)", "about": "Part of a network of reactions for the thermal atomic layer deposition of RhAl on itself. The slab was cut from the crystal at rev-vdW-DF2's lattice (a = 2.990 Å), and is 6.4 Å thick, with its lowest 50% of atoms held and Al and Rh outermost. In rev-vdW-DF2 it had the lowest surface energy of 8 endings of 5 low-index faces that aren't polar, each in its smallest cell, at chemical potentials midway between those of the film's equilibria with its two neighbouring solids. In rev-vdW-DF2's tests of this slab with Cl, CO and an adatom, a finer k-mesh than the energies' moved an energy of adsorption by up to 0.04 eV (2.3%), a wider cell (where the site was the same) by 0.009 eV (0.5%), and more held layers by 0.06 eV (3.7%), where the percentages are of those energies' mean size.", "method": "Plane-wave PAW DFT in our DFT code. rev-vdW-DF2 made the structures and vibrations, from starts that learned potentials proposed, and r²SCAN+rVV10, optB88-vdW and RPBE are single points on those structures. optB88-vdW is close kin to rev-vdW-DF2, so their agreement shows little. RPBE has no dispersion, so it binds large fragments too weakly, to the slab and to each other. A star marks what is adsorbed. Energies are electronic, with no zero-point energy unless they say so. PET-MAD ran with D3 dispersion. The slab is Al32Rh32, with its lowest 32 atoms held, in a cell of 1.01 nm² by 22.5 Å, with a dipole correction. Its k-mesh is 2×2 shifted for structures and 3×3 for energies, which are extrapolated from a Gaussian smearing of 0.2 eV. Each energy had a search for lower electronic states. rev-vdW-DF2's also tested for a magnet, and the other methods have spin only where it found one. In a bond or a structure the slab's atoms are marked (s) and the layer's (l), and z is from the slab's highest atom under the layer alone. Atoms count as bonded within 1.22 times the sum of their covalent radii plus 0.1 Å, and hollows of different stacking aren't told apart. Wavenumbers are with the slab held still, so by the reduced mass the stretch of a bond to one of its atoms is too low, by up to about half where that atom is much the lighter. The layer is held still too, so the stretch of a heavy atom's bond to one of its light atoms can be several times too low. The layer's copies are spectators, and whatever the equation names is added to them. Every structure has that same count, which stay whole on the slab but are arranged anew, and its energy is taken against the layer alone, as its own search arranged it, which needn't be the lowest way. What is added can squeeze the spectators into the rest of a small cell, which can cost more than on a wide face at this coverage. Only a metal atom that is added, bare or in a complex, may bond to spectators, and not if one of its ligands is their like. Any other bond to one counts as another species, and so as another step. Whether such a layer would form, or last at a process's temperature, isn't tested here.", "the_layer_alone_in_rev-vdW-DF2": {"copies_by_their_bonds": {"Al to 2 Al and 2 Rh": 6}, "contacts_of_bonding_length_between_copies": {"Al–Cl": 4, "Al–Al": 4}}, "known_errors": ["Against 9 binding energies of H, O and small molecules on Ru, Rh and Ir, derived from measurements, the mean absolute error was 0.33 eV (29% of the mean size) in rev-vdW-DF2, 0.49 (43%) in r²SCAN+rVV10, 0.33 (29%) in optB88-vdW and 0.29 (25%) in RPBE. In rev-vdW-DF2, all of them were too strong. RPBE's error is mostly that of NH₃ and two alkanes, which it binds too weakly or not at all. In rev-vdW-DF2, 7 differences between them of over 0.2 eV (0.61 on average) were 25% off, and 100% had the right sign. So rev-vdW-DF2 missed our pass mark (0.2 eV and 25%, with differences under 50% off and 85% right in sign). Trends between faces are barely tested. No measured case had a halogen, a precursor or a large ligand, or was on Mo or a compound.", "That check is of clean faces. Among spectators only two values were checked, water's binding among O on Ru and CO's barrier to burning among O on Rh (with 0.44 of a layer, against the measured 0.5), and the mean absolute error was 0.18 eV (20% of the mean size) in rev-vdW-DF2, 0.33 (37%) in r²SCAN+rVV10, 0.18 (21%) in optB88-vdW and 0.27 (30%) in RPBE. These are too few for a pass.", "A lower arrangement may exist. A fragment that is no step's reactant has seldom had such a start.", "Of 161 random states and tops on covered faces, a search twice as long from another seed found one lower by over 0.1 eV for 29 (18%), by 1.12 eV at most, and only a higher one for 25. It found one for 1 of the 2 that had none.", "In 14 random cases with no spin in the narrower cells, VASP's r²SCAN+rVV10 gave the saddles' heights over their two ends within 0.008 eV of this program's on average (1.0% of their mean size), and 0.04 eV at worst."], "search": "The learned potential PET-MAD relaxed 72 starts, and then 32 changes to the lowest. Some were set aside, as it bonded to a spectator (25 starts); a spectator broke up (4 starts). Another learned potential relaxed the lowest again. DFT relaxed 5 of the proposed structures.", "reaction": "0.5 H2(g) → H*", "its_energy_eV": {"covered": {"rev-vdW-DF2": -0.01, "r²SCAN+rVV10": -0.13, "optB88-vdW": 0.07, "RPBE": 0.16, "range": "0.29 eV, of values near zero (0.20 eV without RPBE)", "signs": "differ"}, "clean": {"rev-vdW-DF2": -0.49, "r²SCAN+rVV10": -0.6, "optB88-vdW": -0.43, "RPBE": -0.37}}, "rise_from_the_clean_face_eV": {"rev-vdW-DF2": 0.49, "r²SCAN+rVV10": 0.47, "optB88-vdW": 0.51, "RPBE": 0.53, "range": "0.06 eV, 12% of their mean size (0.04 eV without RPBE)", "signs": "agree"}, "in_rev-vdW-DF2": {"bonded": "H to 2 Rh", "bonded_on_the_clean_face": "H to 1 Al and 2 Rh", "bonds_to_the_slab_Å": {"H1–Rh(s)": [1.83, 1.84]}, "bader_charge_e": -0.31, "work_function_eV": {"the_layer_alone": 4.82, "with_it": 4.74}, "wavenumbers_cm-1": "499 886 1052", "to_the_nearest_spectators_Å": ["H1–Al(l) 3.09", "H1–Al(l) 3.16", "H1–Al(l) 4.76"], "structure_Å": "H1 0.00 0.00 0.95; Rh(s) -1.21 -1.00 0.00; Rh(s) 0.54 1.46 -0.04; Al(l) 1.33 2.63 1.90; Al(l) -1.89 -2.34 1.91; Al(l) 1.25 -4.49 1.89"}, "run_times": ["a search for a fragment's layers with the learned potential PET-MAD (86 atoms): 1,918 s on 16 vCPUs (AMD EPYC).", "anneals by molecular dynamics, and relaxations with a learned potential, and not DFT (76 atoms): 115 s on one shared H100.", "relaxations with a learned potential, and not DFT, 2 runs (76 to 77 atoms): 1 to 2 s each on one shared H100.", "rev-vdW-DF2 relaxation of a slab in our DFT code, 10 runs (76 to 77 atoms): 27 to 165 s each on 16 vCPUs (AMD EPYC, Intel Xeon).", "rev-vdW-DF2 single point on a slab in our DFT code, with a search for lower electronic states, 5 runs (76 to 77 atoms): 18 to 468 s each on 16 vCPUs (AMD EPYC, Intel Xeon).", "a search for a fragment's poses with the learned potential PET-MAD (65 atoms): 48 s on 16 vCPUs (Intel Xeon).", "a search for a fragment's poses among spectators with the learned potential PET-MAD (77 atoms): 247 s on 16 vCPUs (AMD EPYC).", "r²SCAN+rVV10 single point on a slab in our DFT code, with a search for lower electronic states, 2 runs (76 to 77 atoms): 87 to 252 s each on 16 vCPUs (AMD EPYC, Intel Xeon).", "optB88-vdW single point on a slab in our DFT code, with a search for lower electronic states, 2 runs (76 to 77 atoms): 29 to 31 s each on 16 vCPUs (AMD EPYC).", "RPBE single point on a slab in our DFT code, with a search for lower electronic states, 2 runs (76 to 77 atoms): 43 to 54 s each on 16 vCPUs (Intel Xeon).", "rev-vdW-DF2 force constants of an adsorbate by finite differences in our DFT code (77 atoms): 127 s on 16 vCPUs (Intel Xeon)."]}